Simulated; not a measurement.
{"formula": "La2O3", "space_group": "P-3m1", "property": "a calculation that gave no result", "of": {"calculation": "a search for hops in a learned potential", "settings": {"ion": "O", "by": "interstitial"}}, "method": {"name": "a search for hops in a learned potential, for the crystal as relaxed in r²SCAN", "program": "UPET 0.3.1, and the DFT code"}, "notes": ["The remaining notes are on the crystal's structure and ground state.", "The gap in r²SCAN is typically 20 to 30% too narrow, by our tests."], "structure": {"cell": {"a": 3.935, "c": 6.126}, "sites": [["La", "2d", "1/3", "2/3", 0.2461], ["O", "1a", 0, 0, 0], ["O", "2d", "1/3", "2/3", 0.6461]], "relaxed_in": "r²SCAN", "starting_structure": "a calculated one from the Materials Project"}, "ground_state": {"method": "r²SCAN", "program": "dft", "energy_above_hull_meV_per_atom": 0, "magnetic_order": "none"}, "notes_on_the_results": {"notes": ["No barrier is given for interstitial O, since the search in the learned potential failed to reach the saddle of a hop that may decide the barrier, and a second search, in PET-OMat, gave no sound path either. So DFT had no sound path to calculate. The search ran in the learned potential PET-MAD, in a supercell of 45 atoms that repeats every 9.2 Å, with the crystal's lattice held. The interstitial and its saddles were then relaxed again in a cell of 315 atoms (18.4 Å), whose energies are given. The potential has no notion of charge. The interstitial can rest in several forms. Form A is at (0.18, 0.09, 0.06), with 1 O at 1.44 Å. Form B, which is 1.22 eV lower, is at (0.00, 0.00, 0.50), with 6 La at 2.58 to 2.61 Å and 8 O at 2.64 to 3.07 Å. Form C, which is 0.70 eV higher, is at (0.67, 0.33, 0.13), with 1 O at 1.42 Å. Form D, which is 0.75 eV higher, is at (0.22, 0.11, 0.42), with 1 O at 1.44 Å. Energies are counted from the interstitial's lowest form. The interstitial's lowest hops are one from form B to form B, in which 2 atoms move together, by 2.44 and 2.43 Å, with its saddle at 0.82 eV; one from form C to form C, in which 2 atoms move together, by 2.41 and 2.41 Å, at 1.04 eV in the smaller cell; one from form B to form A, in which 2 atoms move together, by 2.44 and 2.43 Å, at 1.22 eV; one from form A to form A, of 0.72 Å, at 1.46 eV (0.37 in the smaller cell); one from form B to form D, of 0.90 Å, at 1.97 eV. A saddle that is given only for the smaller cell couldn't be followed into the larger. Of 40 candidate hops, 20 were followed to a saddle, and 10 of those proved to be several hops in a row. As the potential relaxes them, without DFT, the hops that it followed to a saddle cross the crystal in the ab plane at 0.82 eV, which is at best an upper limit. That figure doesn't count as a value. Halfway along, and roughly relaxed by the potential in the smaller cell, 2 hops whose saddles weren't reached lie at 0.01 eV and 0.38 eV (though its saddle is probably over 0.62). The search broke down there, so that is no result. Every barrier, place, length and energy here, but the perfect crystal's, comes from structures that the learned potential relaxed and DFT didn't. Fixed settings of the search for hops, unless a run says otherwise: BFGS relaxes the defect's forms to 0.015 eV/Å or for 150 steps, whichever comes first. A band starts with 5 to 9 images between its ends, and has springs of 1 eV/Å² and the improved tangent. FIRE moves it to 0.3 eV/Å or for 25 steps, and then, with its top image climbing and looser limits for the others, to 0.04 eV/Å or for 80 steps. A band that passes a resting place is split there. A top image that hasn't settled is then moved on its own, by BFGS. A hop is given up if its ends relax to other places, if over 0.12 eV/Å is left on its top image, or if an atom jumps over 2.2 Å between images. In a larger cell BFGS relaxes each form and saddle to 0.01 eV/Å or for 110 steps, with a saddle kept from moving along its band. Any band still running 120 minutes into the search is stopped, and so is any relaxation at 180 minutes. Within one search, any second potential only recalculates the energies, with no atom moved, and its figures aren't given here."]}, "run_times": {"this_calculation": ["The learned potential PET-MAD, relaxations and nudged elastic bands for an interstitial's hops (46 atoms, at least 20 paths, minima and saddles relaxed again with 316 atoms): 40 min on 16 vCPUs (AMD EPYC).", "The learned potential PET-OMat, relaxations and nudged elastic bands for an interstitial's hops (46 atoms, at least 8 paths, minima and saddles relaxed again with 316 atoms): 25 min on 16 vCPUs (AMD EPYC).", "Together these used 18 vCPU-hours."]}}